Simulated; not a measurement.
{"formula": "MgZr2Rh2", "space_group": "P4/mbm", "property": "orbital make-up of the electronic states", "method": {"name": "r²SCAN, with Löwdin's projections of the states", "program": "our DFT code", "known_error": "In our tests on 61 crystals, our DFT code and VASP agreed within 0.05 eV on a centre and 1 point on a share nine times in ten, but another choice of orbitals often changes a share by 10 to 60% of itself, and typically moves a centre by 0.1 eV, or by 0.3 for an early metal's d and 0.7 for a metal's p."}, "notes": ["Our DFT code projects the states on free atoms' orbitals, made orthogonal by Löwdin's method, and our own script averages over energy, so counts and shares are approximate.", "A shell's centre is the mean energy of the middle 80% of its filled states, over all its element's atoms, and its marks are the means around their 10% and 90% points. Its count includes its share of the bonds, so a formally empty shell has one too.", "Energies are from the Fermi level, and states are counted down to −12 eV, or −17 for Zr 4d. A shell may have gaps between its marks, so its centre is a mean and needn't be a level. Weight in a distant band can pull a mark far out, and the centre too.", "Densities of states are of both spins, and are converged to about 5%, except beside narrow peaks and in dips. Those at the Fermi level are averaged over about 0.1 eV, so beside a steep edge they take in its tail.", "The rest of the states lies in shells that aren't named, such as most elements' outer s, or in no orbital, as between the atoms. Most metals' empty p shells aren't projected on, so their neighbours' counts and shares take in part of that weight."], "values": {"filled_shells": {"Zr 4d": {"electrons_per_atom": 3.1, "centre_eV": -2.44, "lower_mark_eV": -4.3, "upper_mark_eV": -0.3}, "Rh 4d": {"electrons_per_atom": 8.4, "centre_eV": -2.9, "lower_mark_eV": -4.1, "upper_mark_eV": -1.6}}, "states_at_the_fermi_level_per_eV_per_atom": 0.82, "mean_states_per_eV_per_atom_in_ranges_from_the_fermi_level": {"−1.5 to 0 eV": 0.59, "−0.3 to 0 eV": 0.85, "0 to 0.3 eV": 0.87, "0 to 1.5 eV": 0.67}, "shares_at_the_fermi_level_percent": {"Zr 4d": 58, "Rh 4d": 19, "the rest": 23}, "states_at_the_fermi_level_per_eV_per_atom_of_its_element": {"Zr 4d": 1.18, "Rh 4d": 0.4}}, "structure": {"cell": {"a": 7.641, "c": 3.204}, "sites": [["Mg", "2a", 0, 0, 0], ["Zr", "4h", 0.1596, 0.6596, 0.5], ["Rh", "4g", 0.3617, 0.8617, 0]], "relaxed_in": "r²SCAN", "starting_structure": "a calculated one from the Alexandria database"}, "ground_state": {"method": "r²SCAN", "program": "our DFT code", "energy_above_hull_meV_per_atom": 28, "magnetic_order": "none"}, "notes_on_the_results": {"notes": ["Within 1.5 eV of the Fermi level the density of states, per eV and atom and averaged over about 0.1 eV, is highest (0.89) at +0.10 eV. It stays above half of that from −0.53 to +0.47 eV. Within 1.5 eV of the Fermi level it is lowest (0.33) at +0.65 eV."]}, "run_times": {"this_property": ["Our DFT code, r²SCAN single point with density of states (10 atoms, 275 k-points, 1,620-point k-mesh for the density of states): 16 s on 16 vCPUs (AMD EPYC)."]}}